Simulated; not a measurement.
{"formula": "Rb3(SeO4)F", "space_group": "P-43m", "property": "effective masses", "method": {"name": "r²SCAN without spin–orbit coupling or phonons, as the bare bands' conductivity masses, averaged over each edge's carriers at 300 K", "program": "The DFT code and BoltzTraP2 26.3.1", "known_error": "We have no test on bands as narrow as its holes', whose masses depend strongly on the functional, and whose real carriers often hop as small polarons, while in our tests the electrons' masses of 12 semiconductors were 8% off HSE06's."}, "notes": ["The distance to the next band is the least at one k-point, among the states within 0.1 eV of the edge.", "The remaining notes are on the crystal's structure and ground state.", "The gap in r²SCAN is typically 20 to 30% too narrow, by our tests."], "structure": {"cell": {"a": 5.76}, "sites": [["Rb", "3c", 0, 0.5, 0.5], ["Se", "1a", 0, 0, 0], ["O", "4e", 0.1653, 0.1653, 0.1653], ["F", "1b", 0.5, 0.5, 0.5]], "relaxed_in": "r²SCAN", "starting_structure": "a calculated one, made by putting other elements into a structure from the Materials Project or the Crystallography Open Database and relaxing it with the learned potential PET-OMat"}, "values": {"electron_mass_mₑ": 0.56, "electron_density_of_states_mass_mₑ": 0.55, "effective_density_of_conduction_states_at_300_K_per_cm3": 1e+19, "conduction_bottom_at": "Γ", "distance_to_the_next_conduction_band_eV": 2.61, "hole_mass_mₑ": 8.0, "hole_density_of_states_mass_mₑ": 19, "effective_density_of_valence_states_at_300_K_per_cm3": 2.1e+21, "valence_top_at": "Γ", "distance_to_the_next_valence_band_eV": 0.0}, "ground_state": {"method": "r²SCAN", "program": "dft", "energy_above_hull_meV_per_atom": 22, "magnetic_order": "none"}, "notes_on_the_results": {"notes": ["Three bands meet at the valence top, to within 5 meV."]}, "run_times": {"this_property": ["r²SCAN single point with band energies, 3 runs (9 atoms, 54 k-points): from 9 s (bands at 30 k-points) to 23 s (bands at 104 k-points) on 4 vCPUs (Intel Xeon), summing to 42 s.", "r²SCAN single point with band energies, 2 runs (9 atoms, 54 k-points, bands at 320 k-points): 5 to 6 s each on 16 vCPUs (AMD EPYC).", "BoltzTraP2, band interpolation and Boltzmann transport (9 atoms, 7 bands, 130 irreducible k-points): 4 s on 4 vCPUs (AMD EPYC).", "Together these used 6.0 vCPU-minutes."]}}